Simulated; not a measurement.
{"conductor": "Cu (fcc)", "boundary": "Σ3 (112)[1-10] symmetric tilt boundary", "disorientation_deg": 60.0, "guest": "O", "series": ["The resistance that guests add to the Σ3 (112)[1-10] symmetric tilt boundary of Cu (fcc)", "The resistance that O adds to conductors' grain boundaries"], "method": "Landauer transmission at zero bias between two semi-infinite perfect crystals, from plane-wave PAW DFT in our DFT code, in r²SCAN, PBEsol and LAK (the meta-GGA of Lebeda, Aschebrock and Kümmel), all on one structure. The junction's potential comes from a slab of 317 atoms, with about 15 Å or more of each crystal, k-points that span 38 Å or more, a Gaussian smearing of 0.1 eV and no search for lower electronic states. Each crystal's potential comes from a bulk run of its own. The plane waves fade out smoothly around 540 eV in r²SCAN, 510 eV in PBEsol and 570 eV in LAK. The conductance per area, G, is averaged over the electrons' energies at 300 K, with the atoms at rest, and is summed over 178 inequivalent k-points in r²SCAN, which the program refined. With G₁ and G₂ the perfect crystals' ballistic conductances, the specific resistance is 1/G − (1/G₁ + 1/G₂)/2, a formula that takes the arriving electrons' directions to be randomised. 1 fΩ m² is 10⁻¹⁵ Ω m². Those sizes and methods are of the cell with 1.6 guests per nm². The clean boundary has the same cutoffs, in its own repeat.", "structure_found_by": "The clean boundary is flat, ordered and at 0 K. 1,000 trials on interatomic potentials, ranked by the learned potential PET-MAD, proposed its forms. r²SCAN relaxed the best in a periodic bicrystal, whose boundaries are about 21 Å apart, and this is the lowest that ended soundly, or the simplest that ties with it. It was then set between two perfect crystals at r²SCAN's lattice, which were held at the offset of that bicrystal's grains, and r²SCAN relaxed the 27 Å between them again, in a slab with about 7 Å or more of each. At 1.6 guests per nm², a learned potential proposed the guest's sites, r²SCAN relaxed 7 of them, and the lowest sound one was taken. Every cell was relaxed as a bicrystal with guests at one of its two boundaries, whose grains could part and slide, and then between perfect crystals as the clean one was. The guests are an ordered array, and not a random one. The dilute guest had no moment over 0.1 μB, so no cell has spin.", "tests": "On 15 ordered grain boundaries in 11 conductors, 25 Å of each crystal in the slab changed the resistance by at most 0.5%. Relaxing a region about 10 Å thicker around each of those boundaries changed its resistance by at most 2%. As a second code, SIESTA with TBtrans repeated 200 of our smaller ordered boundaries in PBEsol, on the same structures and by the same formula. Of those, 95 had a guest, and 183 were drawn at random. It gave no result on 2 more. Our DFT code's whole resistance differed from SIESTA's by a median 1.3%, and by at most 20%. In seven null tests, in which the guest was the host's own atom in a shaken supercell, the resistance came within 1.5% of the clean boundary's, and our margin for a real change is twice that. Without the refined run, what the guests add in the main method moved by a median 0.2% of the clean boundary's resistance, and by at most 3%, in 51 cells of 19 cases. A null test at copper's coherent twin was then 3.6% off, so without that run the margin is 7% at a boundary that reflects under a tenth.", "lab_check": "We found no usable measurement of what a known amount of an impurity adds to a boundary's resistance. On elemental metals' clean boundaries this method missed its lab check, as in earlier studies, since real polycrystals resisted up to several times as much.", "the_dilute_site": {"about": "In r²SCAN, PBEsol and RPBE, on r²SCAN's structures, scaled to each method's lattice, at a fixed length and at 0 K. A negative energy favours the boundary over the guest's lowest site in the bulk. In 20 tests, twice the area moved such an energy by about 0.04 eV on average (3 to 6% of the mean size), and by 0.2 eV at most. The lab check above isn't of these energies.", "sort": "an added atom", "distance_from_the_boundary's_plane_A": 0.49, "segregation_energy_eV": {"r²SCAN": -0.76, "PBEsol": -0.77, "RPBE": -0.66}}, "by_coverage": [{"guests_per_nm2": 1.6, "guests'_spacing_along_their_rows_and_between_those_A": [8.0, 7.8], "doubts": ["Some of these results are doubtful; see the notes after them."], "results": {"r²SCAN": {"specific_resistance_fOhm_m2": 0.35, "conductance_per_fOhm_m2": 0.8082, "perfect_crystal's_ballistic_conductance_per_fOhm_m2": 1.13, "percent_of_channels_reflected": 28.3, "program's_estimate_of_the_k_sum's_error_in_the_conductance_percent": 0.5}, "PBEsol": {"specific_resistance_fOhm_m2": 0.346, "conductance_per_fOhm_m2": 0.8114, "perfect_crystal's_ballistic_conductance_per_fOhm_m2": 1.13, "percent_of_channels_reflected": 28.0, "program's_estimate_of_the_k_sum's_error_in_the_conductance_percent": 0.5}, "LAK": {"specific_resistance_fOhm_m2": 0.359, "conductance_per_fOhm_m2": 0.8009, "perfect_crystal's_ballistic_conductance_per_fOhm_m2": 1.12, "percent_of_channels_reflected": 28.8, "program's_estimate_of_the_k_sum's_error_in_the_conductance_percent": 0.4}}, "clean_boundary's_specific_resistance_fOhm_m2": {"r²SCAN": 0.105, "PBEsol": 0.104, "LAK": 0.109}, "added_resistance_fOhm_m2": {"r²SCAN": 0.245, "PBEsol": 0.242, "LAK": 0.25}, "added_as_percent_of_the_clean": {"r²SCAN": 233, "PBEsol": 232, "LAK": 229}, "agreement": "All 3 methods with a value have it raise the resistance, by 229% to 233%.", "in_r²SCAN": {"guest's_neighbours_within_1.25_times_its_shortest_bonds_A": {"Cu": [1.95, 1.95, 1.96, 1.98, 2.01]}, "widening_over_the_clean_boundary_A": 0.2, "grains'_slide_from_the_start_A": 0.16, "largest_change_in_a_distance_under_3.5_A_from_the_start_A": 0.07, "guest's_Bader_charge_e": -1.11}, "notes_on_the_results": {"doubts": ["In r²SCAN and PBEsol and LAK this cell or the clean one lacks the second, refined self-consistent run, so their difference is less sure."]}}], "the_boundary": {"about": "In r²SCAN, for the clean boundary in the periodic bicrystal. A bond joins atoms within 3.05 Å. An atom is disturbed if its neighbours lie, as a root mean square, over a tenth of the shortest bond from their places in either grain.", "lattice_constants_A": [3.576, 3.576, 3.576], "energy_J_m2": 0.663, "excess_volume_A3_per_A2": 0.1, "repeat's_area_A2": 15.7, "the_boundary's_plane_is": "no mirror or glide plane", "disturbed_atoms_per_nm2": 57.5, "net_bonds_missing_per_nm2": 6.4, "shortest_distances_A": {"bicrystal": {"Cu–Cu": 2.41}, "bulk": {"Cu–Cu": 2.53}}}, "structure_at_1.6_guests_per_nm2": {"guest's_place_among_the_atoms_between_counted_from_0": 72, "repeat_in_the_plane_A": [[5.0567, 6.1932, 0.0], [-5.0567, 6.1932, 0.0]], "lower_crystal": {"fills_the_heights_below_A": 7.482, "vectors_A": [[-2.5284, 0.0, 0.0], [0.0, -6.1932, 0.0], [1.2642, -2.0644, 0.7299]], "atoms_A": [["Cu", -0.005, 8.774, 10.767]]}, "atoms_between_A": [["Cu", -0.005, 10.836, 7.847], ["Cu", -0.005, 4.642, 7.846], ["Cu", 2.523, 4.642, 7.846], ["Cu", -2.534, 4.642, 7.847], ["Cu", 1.259, 8.77, 8.574], ["Cu", 1.259, 2.576, 8.576], ["Cu", -1.269, 8.77, 8.576], ["Cu", -1.27, 2.577, 8.576], ["Cu", 2.523, 6.702, 9.303], ["Cu", -2.534, 6.704, 9.304], ["Cu", -0.005, 6.702, 9.303], ["Cu", -0.005, 0.511, 9.304], ["Cu", 3.786, 4.638, 10.032], ["Cu", -1.268, 4.638, 10.032], ["Cu", 1.259, 4.637, 10.033], ["Cu", -3.798, 4.637, 10.034], ["Cu", -0.004, 8.765, 10.762], ["Cu", 2.522, 8.765, 10.762], ["Cu", -2.534, 8.765, 10.765], ["Cu", -0.005, 2.572, 10.765], ["Cu", 1.259, 6.7, 11.49], ["Cu", -1.268, 6.701, 11.491], ["Cu", -3.798, 6.7, 11.492], ["Cu", 3.786, 6.701, 11.491], ["Cu", -0.008, 10.825, 12.216], ["Cu", -2.531, 4.632, 12.216], ["Cu", 2.522, 4.633, 12.22], ["Cu", -0.004, 4.633, 12.22], ["Cu", -1.267, 8.761, 12.954], ["Cu", -1.272, 2.568, 12.954], ["Cu", 1.259, 2.568, 12.957], ["Cu", 1.259, 8.76, 12.956], ["Cu", -2.531, 6.695, 13.675], ["Cu", -0.008, 0.501, 13.675], ["Cu", -0.002, 6.695, 13.679], ["Cu", 2.52, 6.695, 13.679], ["Cu", -3.798, 4.628, 14.391], ["Cu", 3.787, 4.631, 14.405], ["Cu", -1.269, 4.631, 14.405], ["Cu", 1.259, 4.63, 14.411], ["Cu", -2.527, 8.757, 15.146], ["Cu", -0.011, 2.564, 15.146], ["Cu", -0.003, 8.757, 15.157], ["Cu", 2.521, 8.757, 15.157], ["Cu", -3.798, 6.696, 15.849], ["Cu", -1.264, 6.697, 15.862], ["Cu", 3.782, 6.697, 15.862], ["Cu", 1.259, 6.697, 15.873], ["Cu", 0.002, 10.821, 16.575], ["Cu", -2.541, 4.627, 16.575], ["Cu", 2.53, 4.627, 16.592], ["Cu", -0.012, 4.627, 16.592], ["Cu", 1.259, 2.559, 17.327], ["Cu", -1.253, 8.762, 17.359], ["Cu", -1.286, 2.568, 17.359], ["Cu", 1.259, 8.752, 17.378], ["Cu", -2.529, 6.683, 18.025], ["Cu", -0.01, 0.49, 18.025], ["Cu", -0.007, 6.697, 18.052], ["Cu", 2.525, 6.697, 18.052], ["Cu", 1.259, 4.628, 18.749], ["Cu", 1.259, 10.786, 18.766], ["Cu", -1.246, 10.811, 18.777], ["Cu", -1.293, 4.618, 18.777], ["Cu", -2.427, 8.779, 19.509], ["Cu", -0.112, 2.585, 19.509], ["Cu", 0.022, 8.738, 19.682], ["Cu", 2.496, 8.738, 19.682], ["Cu", -3.798, 6.547, 20.168], ["Cu", -1.254, 6.632, 20.199], ["Cu", 3.772, 6.632, 20.199], ["Cu", 1.259, 6.625, 20.199], ["O", 1.259, 2.243, 20.856], ["Cu", 1.259, 10.361, 21.186], ["Cu", -1.235, 10.323, 21.209], ["Cu", -1.304, 4.129, 21.209], ["Cu", 1.259, 4.188, 21.218], ["Cu", 2.523, 6.055, 22.183], ["Cu", -0.006, 6.055, 22.183], ["Cu", -0.019, 12.231, 22.2], ["Cu", -2.52, 6.038, 22.2], ["Cu", 1.259, 8.189, 22.381], ["Cu", -1.233, 8.147, 22.558], ["Cu", -1.306, 1.954, 22.558], ["Cu", 1.259, 1.903, 22.782], ["Cu", 0.007, 10.129, 23.445], ["Cu", -2.546, 3.935, 23.445], ["Cu", 2.543, 3.952, 23.465], ["Cu", -0.025, 3.952, 23.465], ["Cu", 1.259, 6.014, 24.269], ["Cu", 3.79, 6.027, 24.279], ["Cu", -1.272, 6.027, 24.279], ["Cu", -3.798, 6.015, 24.293], ["Cu", 0.01, 8.084, 24.833], ["Cu", 2.507, 8.084, 24.833], ["Cu", -2.517, 8.089, 24.891], ["Cu", -0.022, 1.896, 24.891], ["Cu", 1.259, 3.942, 25.657], ["Cu", 1.259, 10.133, 25.656], ["Cu", -1.258, 10.137, 25.657], ["Cu", -1.281, 3.944, 25.657], ["Cu", 2.525, 6.014, 26.408], ["Cu", -0.007, 6.014, 26.408], ["Cu", -0.006, 12.205, 26.429], ["Cu", -2.533, 6.011, 26.429], ["Cu", 1.259, 8.078, 27.079], ["Cu", -1.262, 8.08, 27.085], ["Cu", -1.277, 1.887, 27.085], ["Cu", 1.259, 1.885, 27.098], ["Cu", 2.525, 3.946, 27.845], ["Cu", -0.008, 3.946, 27.845], ["Cu", -0.002, 10.137, 27.853], ["Cu", -2.537, 3.944, 27.853], ["Cu", 1.259, 6.017, 28.578], ["Cu", 3.785, 6.015, 28.588], ["Cu", -1.267, 6.015, 28.588], ["Cu", -3.798, 6.015, 28.593], ["Cu", -2.531, 8.081, 29.293], ["Cu", -0.008, 1.887, 29.293], ["Cu", -0.004, 8.08, 29.293], ["Cu", 2.522, 8.08, 29.293], ["Cu", 1.259, 3.952, 30.031], ["Cu", -1.269, 10.145, 30.035], ["Cu", -1.27, 3.951, 30.035], ["Cu", 1.259, 10.145, 30.04], ["Cu", 2.521, 6.02, 30.767], ["Cu", -0.003, 6.02, 30.767], ["Cu", -0.006, 12.213, 30.771], ["Cu", -2.533, 6.019, 30.771], ["Cu", 1.259, 1.892, 31.486], ["Cu", -1.269, 8.085, 31.489], ["Cu", 1.259, 8.085, 31.489], ["Cu", -1.27, 1.891, 31.489], ["Cu", 2.523, 3.956, 32.221], ["Cu", -2.533, 3.956, 32.223], ["Cu", -0.006, 10.149, 32.223], ["Cu", -0.005, 3.956, 32.221], ["Cu", 1.259, 6.023, 32.954], ["Cu", -3.798, 6.023, 32.955], ["Cu", 3.786, 6.023, 32.953], ["Cu", -1.268, 6.023, 32.953], ["Cu", -0.005, 8.09, 33.68], ["Cu", -0.005, 1.897, 33.679], ["Cu", 2.523, 8.09, 33.68], ["Cu", -2.534, 8.09, 33.679], ["Cu", -1.27, 10.156, 34.41], ["Cu", -1.269, 3.963, 34.41], ["Cu", 1.259, 10.155, 34.41], ["Cu", 1.259, 3.962, 34.41]], "upper_crystal": {"fills_the_heights_above_A": 34.775, "vectors_A": [[2.5284, 0.0, 0.0], [0.0, 6.1932, 0.0], [-1.2642, 2.0644, 0.7299]], "atoms_A": [["Cu", -2.534, 10.159, 32.22]]}}, "run_times": ["r²SCAN relaxation between two leads, in our DFT code (57 atoms): 13 s on one H200.", "r²SCAN relaxation of a bicrystal and its third vector, in our DFT code, 2 runs (232 to 233 atoms): 470 to 1,264 s each on 32 vCPUs (Intel Xeon).", "r²SCAN relaxation between two leads, in our DFT code (229 atoms): 600 s on 32 vCPUs (AMD EPYC).", "r²SCAN transmission in our DFT code, 2 runs (79 to 317 atoms): 60 to 186 s each on one H100.", "PBEsol transmission in our DFT code, 2 runs (79 to 317 atoms): 60 to 173 s each on one H100.", "LAK transmission in our DFT code (317 atoms): 269 s on one H100.", "LAK transmission in our DFT code (79 atoms): 373 s on 32 vCPUs (AMD EPYC)."]}